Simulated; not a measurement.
{"formula": "Zr2FePd9", "space_group": "P4/mmm", "property": "magnetic moments under pressure", "method": {"name": "r²SCAN, from cells of slightly less and more volume with the shape and atoms relaxed, at 0 K", "program": "dft", "known_error": "In our tests of r²SCAN on three strongly magnetic metals, the net moment's fall with pressure was within 12% of the measured one in two of them, but three times too small in YFe₂, and in 29 crystals whose d ln m/d ln V was 1 or more, another meta-GGA found no magnetic order in half, and typically differed by a factor of two in the rest."}, "notes": ["The remaining notes are on the crystal's structure and ground state.", "r²SCAN can give a metal moments that are too large, or that the real one lacks, and can choose the wrong order."], "structure": {"cell": {"a": 3.965, "c": 11.816}, "sites": [["Zr", "2g", 0, 0, 0.3265], ["Fe", "1a", 0, 0, 0], ["Pd", "1c", 0.5, 0.5, 0], ["Pd", "2e", 0, 0.5, 0.5], ["Pd", "2h", 0.5, 0.5, 0.3312], ["Pd", "4i", 0, 0.5, 0.1613]], "relaxed_in": "r²SCAN", "starting_structure": "a calculated one from the Alexandria database"}, "values": {"log_moment_slope_with_log_volume": 0.14, "hydrostatic_bulk_modulus_GPa": 184}, "ground_state": {"method": "r²SCAN", "program": "dft", "energy_above_hull_meV_per_atom": 0, "magnetic_order": "antiferromagnetic"}, "notes_on_the_results": {"notes": ["With 2% less and more volume (steps of 0.02 in ln V), and the shape and atoms relaxed, in the same magnetic order, the pressure changes by +3.87 and −3.50 GPa, which is a bulk modulus of 184 GPa. Each 1% of volume changes a by 0.33% and c by 0.34%.", "The integral of the spin density's size, which is 0.35 μB per atom, changes by −0.31% when squeezed and by +0.27% when stretched, so d ln m/d ln V is 0.14."]}, "run_times": {"this_property": ["r²SCAN relaxation in a fixed cell, 6 runs (24 atoms, 280 k-points, spin-polarised): from 68 s (4 steps) to 5.2 min (3 steps) on 16 vCPUs, summing to 17 min."]}}